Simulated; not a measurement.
{"formula": "Ba2VN3", "space_group": "Cmce", "property": "phonon spectrum", "method": {"name": "harmonic phonons by finite displacements in r²SCAN", "program": "The DFT code for the forces and phonopy 4.13 for the interpolation, with our own scripts for the force constants and sums", "known_error": "In our tests of r²SCAN on insulators without moments, the highest optical frequency at Γ, without any longitudinal shift, was typically 1.3% from the measured one (91 crystals) and the entropy at 298 K 1.2% (62), with nine in ten within about 6 and 4%, but one soft polar mode was 30% too low."}, "notes": ["The force constants are from frozen waves at 6 distinct wavevectors, on a superlattice that is at least 11 Å across.", "The LO–TO splitting is from Born charges and ε∞ found by perturbation theory with r²SCAN.", "The sums over the modes are given whether or not the crystal survives to each temperature, and leave out anharmonicity and thermal expansion.", "An instability between the calculated wavevectors could be missed, as could a weak one to a uniform strain.", "The Debye temperature is that of a Debye spectrum with the same mean frequency, and can lie far from the usual one, which rests on the sound waves.", "The dispersion's lines are in the reciprocal axes of the conventional cell, and run from Γ up to the wave that doubles the primitive cell. A point with * is interpolated, which is least sure for the lowest branches, and can make a real mode imaginary. At ζ = 0 the longitudinal modes have their shift for that direction.", "Wavevectors q are in the reciprocal axes of the conventional cell. After ≡ comes the shortest equivalent one.", "The remaining notes are on the crystal's structure and ground state.", "The gap in r²SCAN is typically 20 to 30% too narrow, by our tests."], "caution": "The crystal's structure or ground state is in some doubt; see the notes after the results.", "values": {"has_imaginary_modes": false, "highest_frequency_cm-1": 913, "optical_frequencies_at_gamma_cm-1": [54, 55, 57, 62, 64, 68, 76, 76, 79, 85, 87, 88, 92, 99, 103, 109, 110, 115, 116, 120, 126, 126, 131, 135, 144, 146, 155, 181, 199, 205, 209, 222, 227, 227, 232, 234, 253, 259, 265, 311, 319, 335, 336, 370, 371, 381, 394, 400, 400, 411, 419, 435, 443, 479, 486, 492, 495, 677, 678, 695, 697, 710, 720, 727, 788, 813, 822, 905, 913], "frequencies_at_zone_boundary_cm-1": {"q = (0, 0, 1/2)": [29, 29, 33, 33, 60, 60, 63, 63, 75, 75, 80, 80, 86, 86, 90, 90, 97, 97, 107, 107, 116, 116, 117, 117, 130, 130, 141, 141, 150, 150, 208, 208, 213, 213, 226, 226, 236, 236, 246, 246, 259, 259, 321, 321, 329, 329, 370, 370, 388, 388, 407, 407, 412, 412, 437, 437, 484, 484, 494, 494, 678, 678, 704, 704, 716, 716, 798, 798, 820, 820, 913, 913], "q = (1, 0, 0) ≡ (0, 1, 0)": [47, 49, 50, 53, 56, 68, 68, 70, 75, 76, 80, 87, 92, 96, 98, 99, 99, 104, 107, 116, 120, 120, 121, 126, 128, 137, 140, 144, 147, 160, 183, 195, 210, 213, 218, 219, 222, 234, 245, 252, 257, 261, 303, 315, 322, 324, 362, 362, 381, 395, 403, 406, 412, 413, 441, 446, 470, 491, 492, 496, 677, 678, 699, 706, 729, 741, 756, 789, 824, 828, 906, 911], "q = (1, 0, 1/2) ≡ (0, 1, 1/2)": [50, 50, 56, 56, 66, 66, 70, 70, 75, 75, 84, 84, 88, 88, 104, 104, 109, 109, 110, 110, 116, 116, 120, 120, 126, 126, 142, 142, 152, 152, 196, 196, 211, 211, 215, 215, 235, 235, 250, 250, 254, 254, 308, 308, 324, 324, 362, 362, 388, 388, 400, 400, 416, 416, 443, 443, 481, 481, 494, 494, 678, 678, 703, 703, 734, 734, 774, 774, 826, 826, 909, 909], "q = (1/2, 1/2, 0)": [58, 58, 61, 61, 72, 72, 74, 74, 76, 76, 85, 85, 96, 96, 98, 98, 109, 109, 110, 110, 120, 120, 128, 128, 148, 148, 153, 153, 179, 179, 189, 189, 218, 218, 237, 237, 275, 275, 288, 288, 293, 293, 309, 309, 323, 323, 335, 335, 388, 388, 395, 395, 419, 419, 430, 430, 497, 497, 506, 506, 695, 695, 708, 708, 716, 716, 745, 745, 879, 879, 882, 882], "q = (1/2, 1/2, 1/2)": [58, 58, 61, 61, 69, 69, 73, 73, 82, 82, 83, 83, 91, 91, 100, 100, 110, 110, 112, 112, 120, 120, 125, 125, 150, 150, 150, 150, 181, 181, 186, 186, 226, 226, 230, 230, 284, 284, 285, 285, 296, 296, 301, 301, 328, 328, 328, 328, 396, 396, 400, 400, 419, 419, 420, 420, 501, 501, 504, 504, 694, 694, 708, 708, 718, 718, 744, 744, 880, 880, 880, 880]}, "dispersion_cm-1": {"(ζ, 0, 0)": {"ζ = 0": [0, 0, 0, 54, 55, 57, 62, 64, 68, 76, 76, 85, 87, 88, 92, 92, 99, 103, 109, 110, 115, 116, 120, 126, 126, 131, 143, 146, 155, 181, 181, 199, 205, 209, 223, 227, 227, 232, 234, 253, 259, 265, 311, 319, 335, 336, 370, 371, 394, 398, 400, 400, 411, 419, 435, 443, 479, 486, 492, 495, 677, 695, 697, 710, 720, 727, 788, 813, 816, 822, 905, 913], "ζ = 1/2*": [55, 55, 61, 63, 67, 68, 71, 73, 80, 81, 85, 87, 95, 98, 100, 100, 105, 112, 112, 117, 118, 122, 123, 129, 144, 150, 152, 160, 179, 181, 188, 189, 217, 219, 225, 248, 269, 278, 280, 291, 292, 297, 303, 314, 323, 323, 334, 335, 386, 391, 398, 406, 407, 412, 429, 436, 491, 501, 504, 512, 690, 695, 709, 715, 717, 724, 735, 743, 876, 877, 882, 886], "ζ = 1": [47, 49, 50, 53, 56, 68, 68, 70, 75, 76, 80, 87, 92, 96, 98, 99, 99, 104, 107, 116, 120, 120, 121, 126, 128, 137, 140, 144, 147, 160, 183, 195, 210, 213, 218, 219, 222, 234, 245, 252, 257, 261, 303, 315, 322, 324, 362, 362, 381, 395, 403, 406, 412, 413, 441, 446, 470, 491, 492, 496, 677, 678, 699, 706, 729, 741, 756, 789, 824, 828, 906, 911]}, "(0, ζ, 0)": {"ζ = 0": [0, 0, 0, 54, 55, 57, 62, 64, 68, 76, 76, 79, 87, 87, 88, 92, 99, 107, 109, 110, 115, 116, 120, 126, 127, 131, 135, 146, 155, 181, 182, 199, 205, 209, 223, 227, 227, 232, 253, 259, 260, 265, 311, 319, 335, 338, 370, 371, 381, 394, 400, 400, 411, 419, 435, 443, 479, 489, 492, 495, 677, 678, 695, 697, 710, 720, 788, 813, 821, 823, 905, 913], "ζ = 1/2*": [25, 27, 55, 62, 62, 64, 66, 67, 68, 69, 80, 83, 88, 92, 92, 99, 99, 102, 103, 110, 111, 112, 124, 125, 130, 131, 136, 145, 154, 172, 183, 191, 211, 217, 221, 221, 228, 231, 252, 253, 260, 261, 312, 315, 326, 332, 366, 367, 381, 395, 401, 403, 416, 417, 438, 440, 477, 486, 492, 496, 675, 680, 698, 710, 711, 723, 776, 801, 822, 828, 906, 912], "ζ = 1": [47, 49, 50, 53, 56, 68, 68, 70, 75, 76, 80, 87, 92, 96, 98, 99, 99, 104, 107, 116, 120, 120, 121, 126, 128, 137, 140, 144, 147, 160, 183, 195, 210, 213, 218, 219, 222, 234, 245, 252, 257, 261, 303, 315, 322, 324, 362, 362, 381, 395, 403, 406, 412, 413, 441, 446, 470, 491, 492, 496, 677, 678, 699, 706, 729, 741, 756, 789, 824, 828, 906, 911]}, "(0, 0, ζ)": {"ζ = 0": [0, 0, 0, 54, 56, 57, 62, 64, 68, 76, 76, 79, 85, 88, 92, 94, 99, 103, 109, 110, 115, 116, 120, 126, 126, 131, 135, 143, 146, 155, 198, 205, 209, 223, 227, 227, 232, 234, 243, 253, 259, 265, 311, 319, 335, 336, 370, 371, 381, 394, 400, 400, 417, 419, 435, 443, 479, 486, 492, 495, 677, 678, 695, 710, 710, 727, 788, 810, 813, 822, 913, 913], "ζ = 1/4*": [14, 17, 33, 45, 46, 61, 64, 67, 67, 77, 79, 80, 85, 89, 91, 94, 95, 101, 108, 111, 111, 116, 117, 124, 126, 133, 137, 145, 145, 154, 202, 208, 210, 217, 225, 231, 235, 235, 240, 255, 255, 264, 314, 321, 332, 333, 370, 371, 383, 392, 401, 405, 413, 418, 436, 441, 481, 486, 492, 495, 677, 678, 698, 708, 712, 724, 791, 805, 816, 822, 913, 913], "ζ = 1/2": [29, 29, 33, 33, 60, 60, 63, 63, 75, 75, 80, 80, 86, 86, 90, 90, 97, 97, 107, 107, 116, 116, 117, 117, 130, 130, 141, 141, 150, 150, 208, 208, 213, 213, 226, 226, 236, 236, 246, 246, 259, 259, 321, 321, 329, 329, 370, 370, 388, 388, 407, 407, 412, 412, 437, 437, 484, 484, 494, 494, 678, 678, 704, 704, 716, 716, 798, 798, 820, 820, 913, 913]}}, "density_of_states": {"bin_width_cm-1": 50, "percent_of_modes": [2, 20, 16, 7, 8, 7, 6, 6, 7, 3, 2, 0, 0, 3, 6, 2, 2, 3, 1]}, "mean_frequency_cm-1": 311, "mean_frequency_by_element_cm-1": {"Ba": 97, "V": 387, "N": 427}, "debye_temperature_of_the_mean_frequency_K": 596, "widest_gap_cm-1": 160, "branch_groups": [{"branches": 56, "range_cm-1": [0, 446], "kinetic_energy_percent": {"N": 44, "Ba": 43, "V": 13}}, {"branches": 4, "range_cm-1": [470, 515], "kinetic_energy_percent": {"V": 52, "N": 47}}, {"branches": 12, "range_cm-1": [675, 913], "kinetic_energy_percent": {"N": 79, "V": 21}}], "zero_point_energy_meV_per_atom": 57.8, "vibrational_free_energy_meV_per_atom": {"50 K": 57, "100 K": 54, "200 K": 39, "298 K": 17, "600 K": -91, "1000 K": -290}, "vibrational_entropy_J_per_K_mol_atoms": {"50 K": 3.2, "100 K": 9.0, "200 K": 18.7, "298 K": 26.1, "600 K": 41.4, "1000 K": 53.6}, "isochoric_heat_capacity_J_per_K_mol_atoms": {"50 K": 5.8, "100 K": 11.1, "200 K": 17.0, "298 K": 20.0, "600 K": 23.3, "1000 K": 24.3}, "isochoric_specific_heat_at_298_K_J_per_g_K": 0.326, "mean_on_site_force_constant_N_per_m": {"Ba": 90, "V": 596, "N": 196}, "rms_displacement_along_one_axis_at_298_K_Å": {"Ba": 0.093, "V": 0.069, "N": 0.103}, "rms_displacement_along_one_axis_at_0_K_Å": {"Ba": 0.038, "V": 0.037, "N": 0.064}, "rms_displacement_by_axis_at_298_K_Å": {"Ba": {"a": 0.099, "b": 0.091, "c": 0.09}, "V": {"a": 0.067, "b": 0.075, "c": 0.066}, "N": {"a": 0.11, "b": 0.107, "c": 0.09}}}, "structure": {"cell": {"a": 5.885, "b": 11.576, "c": 12.998}, "sites": [["Ba", "8f", 0, 0.0558, 0.1456], ["Ba", "8f", 0, 0.1411, 0.5775], ["V", "8f", 0, 0.245, 0.3321], ["N", "8e", 0.25, 0.277, 0.25], ["N", "8f", 0, 0.0961, 0.3658], ["N", "8f", 0, 0.1665, 0.9426]], "relaxed_in": "r²SCAN", "starting_structure": "a calculated one from the Materials Project"}, "ground_state": {"method": "r²SCAN", "program": "dft", "energy_above_hull_meV_per_atom": 0, "magnetic_order": "none"}, "notes_on_the_results": {"notes": ["The optical frequencies at Γ are without the shift of the longitudinal modes, which takes none above the highest.", "The zone's boundary is listed only where a wave doubles the cell. The softest mode there has 75% of its kinetic energy on Ba, 13% on V and 11% on N, and moves the atoms mostly along b.", "The remaining notes are on the crystal's structure and ground state.", "Learned potentials relaxed some other structures of this formula and put them higher, and DFT didn't calculate them, so one may still be lower."]}, "run_times": {"this_property": ["r²SCAN single point, 97 runs: from 19 s (24 atoms, 64 k-points) to 68 s (48 atoms, 32 k-points) on 16 vCPUs, summing to 62 min.", "r²SCAN DFPT permittivity and Born charges with their ground state (24 atoms, 48 k-points, further k-points of its own for the field's response): 66 s on 16 vCPUs (AMD EPYC).", "phonopy, phonon spectrum and thermal properties from given force constants (24 atoms): 12 s on 4 vCPUs (Intel Xeon).", "phonopy, phonon density of states from given force constants (24 atoms): 4 s on 4 vCPUs (Intel Xeon).", "phonopy, phonon dispersion from given force constants (24 atoms): 2 s on 4 vCPUs (Intel Xeon).", "Together these used 17 vCPU-hours."]}}